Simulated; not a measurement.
{"formula": "MoNi2Rh", "space_group": "Pmm2", "property": "optical response and colour of a metal", "method": {"name": "r²SCAN", "program": "dft", "known_error": "In our tests on 21 metals, its reflectance near 633 nm missed the measured one by 4 percentage points in the median, but by 19 to 28 in copper, TiN and AuAl₂, and in an earlier test by 38 in VN."}, "notes": ["The spectrum is that of independent particles, without local fields or spin–orbit coupling. The free electrons' damping isn't calculated, but taken as 0.1 eV. The transitions between bands are smeared by 0.1 eV, and their lifetimes, which would smooth peaks and dips, are left out.", "A reflectance is a flat surface's at normal incidence, and the colour is that of its mirror reflection in daylight. They and ε are means over polarisations. The film is free-standing and has that mean ε, and the sunlight is AM1.5G. The sphere is far smaller than the wavelength, and a value for a range is a mean over photon energy.", "The lowest plasmon is taken as the first energy at which ε₁ rises through zero with an ε₂ under 2, or under 5 if that zero is sharp. The strongest peak of energy loss can lie far higher. Over 8 eV ε₁ often grazes zero, so the plasmon can be many eV wide, and another zero could have counted. Its energy hasn't been tested against measurement."], "caution": "The crystal's structure or ground state is in some doubt; see the notes after the results.", "values": {"unscreened_plasma_energy_of_free_electrons_eV": 3.25, "least_unscreened_plasma_energy_over_polarisations_eV": 2.96, "polarisation_of_plasmon_and_onset": "along a", "lowest_plasmon_eV": 23.2, "interband_onset_eV": null, "reflectance_percent": {"450 nm": 69, "550 nm": 66, "633 nm": 64, "650 nm": 64}, "permittivity_at_633_nm": {"ε1": 6.5, "ε2": 46}, "interband_ε2": {"0.5 eV": 84, "0.75 eV": 73, "1 eV": 57, "1.25 eV": 45, "1.5 eV": 47, "2 eV": 45, "3 eV": 29, "5 eV": 8.1}, "colour_CIELAB": {"L*": 85, "a*": -1, "b*": -2, "C*": 3}, "sunlight_absorbed_by_an_opaque_piece_percent": 34, "daylight_through_a_10_nm_film_percent": 8, "width_of_hyperbolic_range_eV": 0.0, "absorption_of_a_small_sphere_in_water_um2_per_um3": {"400 to 700 nm": 6.5, "700 to 1350 nm": 2.6}, "mean_interband_ε2_from_800_to_2500_nm": 60}, "structure": {"cell": {"a": 4.197, "b": 5.249, "c": 4.542}, "sites": [["Mo", "1a", 0, 0, 0], ["Mo", "1d", 0.5, 0.5, 0.3117], ["Ni", "1b", 0, 0.5, 0.9973], ["Ni", "1c", 0.5, 0, 0.3227], ["Ni", "2g", 0, 0.2472, 0.4806], ["Rh", "2h", 0.5, 0.2511, 0.8162]], "relaxed_in": "r²SCAN", "starting_structure": "a calculated one, made by putting other elements into a structure from the Materials Project or the Crystallography Open Database and relaxing it with the learned potential PET-OMat"}, "ground_state": {"method": "r²SCAN", "program": "dft", "energy_above_hull_meV_per_atom": 32, "magnetic_order": "none"}, "notes_on_the_results": {"notes": ["The free electrons' plasma energy is 3.25 eV (3.6 along a, 3.2 along b and 3.0 along c). The plasmon is given for light polarised along a, where the crystal conducts best. That polarisation's ε₁ first rises through zero at 0.44 eV, but with an ε₂ of 90 that is too damped to count as a plasmon. The lowest zero that is sharp, or has little loss, is the plasmon at 23.20 eV.", "For light polarised along a, the ε₂ of the transitions between bands is already over 1 at 0.3 eV, the lowest energy that is looked at, so no onset is given. A clear window, in which it stays under 1 just above the plasmon, is looked for only where the plasmon lies under 5 eV.", "At 633 nm, depending on the polarisation, it reflects 62% along a, 66% along b and 64% along c, a contrast of 4 points.", "The absorption of a small sphere of it in water has no strong, clear peak between 0.5 and 5 eV, but rises to 54 μm² per μm³ by 5 eV. The sphere's plasmon needs ε₁ near −3.5 and a small ε₂.", "From 2.14 eV to 2.35 eV, ε₁ is negative for one polarisation and positive for another, and that is the widest of several such stretches. But to count as hyperbolic it has to be larger in size than ε₂ in both, and no such range is 0.05 eV wide. Within that stretch it comes nearest at 2.26 eV, where ε is 2.4 + 45i along a, −4.8 + 46i along b and 5.1 + 49i along c.", "The remaining notes are on the crystal's structure and ground state.", "The crystal lies 32 meV per atom above another structure of this formula, one built by analogy with a form of MoNi₂Ir, in space group Pnma."]}, "run_times": {"this_property": ["r²SCAN single point with independent-particle optics (8 atoms, 588 k-points, 294-point k-mesh for the optics, 141 bands, k·p interpolation between the k-points): 2.6 min on 4 vCPUs (AMD EPYC)."]}}